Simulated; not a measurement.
{"fragment": "Cl", "formula": "Cl", "covered_by": "O*, 12 in the cell, or 8.9 a nm²", "face": "Mo₃Si(110)", "about": "Part of a network of reactions for the thermal atomic layer deposition of Mo3Si on itself. The slab was cut from the crystal at rev-vdW-DF2's lattice (a = 4.891 Å), and is 6.7 Å thick, with its lowest 44% of atoms held and Si outermost. In rev-vdW-DF2 it had the lowest surface energy of 15 endings of 5 low-index faces that aren't polar, each in its smallest cell, at chemical potentials midway between those of the film's equilibria with its two neighbouring solids. In rev-vdW-DF2's tests of this slab with Cl, CO and an adatom, a finer k-mesh than the energies' moved an energy of adsorption by up to 0.008 eV (0.5%), a wider cell (where the site was the same) by 0.005 eV (0.3%), and more held layers by 0.05 eV (3.1%), where the percentages are of those energies' mean size.", "method": "Plane-wave PAW DFT in our DFT code. rev-vdW-DF2 made the structures and vibrations, from starts that learned potentials proposed, and r²SCAN+rVV10, optB88-vdW and RPBE are single points on those structures. optB88-vdW is close kin to rev-vdW-DF2, so their agreement shows little. RPBE has no dispersion, so it binds large fragments too weakly, to the slab and to each other. A star marks what is adsorbed. Energies are electronic, with no zero-point energy unless they say so. PET-MAD ran with D3 dispersion. The slab is Mo48Si24, with its lowest 32 atoms held, in a cell of 1.35 nm² by 22.5 Å, with a dipole correction. Its k-mesh is 2×2 shifted for structures and 3×3 shifted for energies, which are extrapolated from a Gaussian smearing of 0.2 eV. Each energy had a search for lower electronic states. rev-vdW-DF2's also tested for a magnet, and the other methods have spin only where it found one. In a bond or a structure the slab's atoms are marked (s) and the layer's (l), and z is from the slab's highest atom under the layer alone. Atoms count as bonded within 1.22 times the sum of their covalent radii plus 0.1 Å, and hollows of different stacking aren't told apart. Wavenumbers are with the slab held still, so by the reduced mass the stretch of a bond to one of its atoms is too low, by up to about half where that atom is much the lighter. The layer is held still too, so the stretch of a heavy atom's bond to one of its light atoms can be several times too low. The layer's copies are spectators, and whatever the equation names is added to them. Every structure has that same count, which stay whole on the slab but are arranged anew, and its energy is taken against the layer alone, as its own search arranged it, which needn't be the lowest way. What is added can squeeze the spectators into the rest of a small cell, which can cost more than on a wide face at this coverage. Only a metal atom that is added, bare or in a complex, may bond to spectators, and not if one of its ligands is their like. Any other bond to one counts as another species, and so as another step. Whether such a layer would form, or last at a process's temperature, isn't tested here.", "the_layer_alone_in_rev-vdW-DF2": {"copies_by_their_bonds": {"O to 2 Mo and 1 Si": 12}}, "known_errors": ["Against 9 binding energies of H, O and small molecules on Ru, Rh and Ir, derived from measurements, the mean absolute error was 0.33 eV (29% of the mean size) in rev-vdW-DF2, 0.49 (43%) in r²SCAN+rVV10, 0.33 (29%) in optB88-vdW and 0.29 (25%) in RPBE. In rev-vdW-DF2, all of them were too strong. RPBE's error is mostly that of NH₃ and two alkanes, which it binds too weakly or not at all. In rev-vdW-DF2, 7 differences between them of over 0.2 eV (0.61 on average) were 25% off, and 100% had the right sign. So rev-vdW-DF2 missed our pass mark (0.2 eV and 25%, with differences under 50% off and 85% right in sign). Trends between faces are barely tested. No measured case had a halogen, a precursor or a large ligand, or was on Mo or a compound.", "That check is of clean faces. Among spectators only two values were checked, water's binding among O on Ru and CO's barrier to burning among O on Rh (with 0.44 of a layer, against the measured 0.5), and the mean absolute error was 0.18 eV (20% of the mean size) in rev-vdW-DF2, 0.33 (37%) in r²SCAN+rVV10, 0.18 (21%) in optB88-vdW and 0.27 (30%) in RPBE. These are too few for a pass.", "A lower arrangement may exist. A fragment that is no step's reactant has seldom had such a start.", "Of 161 random states and tops on covered faces, a search twice as long from another seed found one lower by over 0.1 eV for 29 (18%), by 1.12 eV at most, and only a higher one for 25. It found one for 1 of the 2 that had none.", "In 14 random cases with no spin in the narrower cells, VASP's r²SCAN+rVV10 gave the saddles' heights over their two ends within 0.008 eV of this program's on average (1.0% of their mean size), and 0.04 eV at worst."], "search": "The learned potential PET-MAD relaxed 60 starts, and then 32 changes to the lowest. Another learned potential relaxed the lowest again. DFT relaxed 5 of the proposed structures.", "reaction": "Cl(g) → Cl*", "its_energy_eV": {"covered": {"rev-vdW-DF2": -3.59, "r²SCAN+rVV10": -3.62, "optB88-vdW": -3.66, "RPBE": -3.1, "range": "0.56 eV, 16% of their mean size (0.07 eV without RPBE)", "signs": "agree"}, "clean": {"rev-vdW-DF2": -3.34, "r²SCAN+rVV10": -3.35, "optB88-vdW": -3.31, "RPBE": -2.87}}, "rise_from_the_clean_face_eV": {"rev-vdW-DF2": -0.25, "r²SCAN+rVV10": -0.27, "optB88-vdW": -0.35, "RPBE": -0.23, "range": "0.12 eV, 44% of their mean size (0.10 eV without RPBE)", "signs": "agree"}, "in_rev-vdW-DF2": {"bonded": "Cl to 1 Si", "bonded_on_the_clean_face": "Cl to 1 Mo and 1 Si", "bonds_to_the_slab_Å": {"Cl1–Si(s)": [2.08]}, "bader_charge_e": -0.73, "work_function_eV": {"the_layer_alone": 5.59, "with_it": 5.72}, "to_the_nearest_spectators_Å": ["Cl1–O(l) 2.99", "Cl1–O(l) 2.99", "Cl1–O(l) 4.18"], "structure_Å": "Cl1 0.00 0.00 2.32; Si(s) -0.90 -0.51 0.51; O(l) -2.23 0.50 0.39; O(l) -1.36 -2.11 0.71; O(l) 3.78 0.95 0.80"}, "notes_on_the_results": {"doubts": ["Cl*, with the layer, moves an atom of the slab by about 0.93 Å, so it doesn't simply lie on the face as that was cut."]}, "run_times": ["a search for a fragment's layers with the learned potential PET-MAD (104 atoms): 3,660 s on 16 vCPUs (AMD EPYC).", "anneals by molecular dynamics, and relaxations with a learned potential, and not DFT (84 atoms): 90 s on one shared H100.", "relaxations with a learned potential, and not DFT, 2 runs (84 to 85 atoms): 1 to 2 s each on one shared H100.", "rev-vdW-DF2 relaxation of a slab in our DFT code, 10 runs (84 to 85 atoms): 54 to 148 s each on 16 vCPUs (AMD EPYC, Intel Xeon).", "rev-vdW-DF2 single point on a slab in our DFT code, with a search for lower electronic states, 3 runs (84 to 85 atoms): 54 to 610 s each on 16 vCPUs (AMD EPYC, Intel Xeon).", "a search for a fragment's poses with the learned potential PET-MAD (73 atoms): 57 s on 16 vCPUs (AMD EPYC).", "a search for a fragment's poses among spectators with the learned potential PET-MAD (85 atoms): 129 s on 16 vCPUs (Intel Xeon).", "r²SCAN+rVV10 single point on a slab in our DFT code, with a search for lower electronic states, 2 runs (84 to 85 atoms): 175 to 275 s each on 16 vCPUs (AMD EPYC).", "optB88-vdW single point on a slab in our DFT code, with a search for lower electronic states, 2 runs (84 to 85 atoms): 55 s each on 16 vCPUs (AMD EPYC).", "RPBE single point on a slab in our DFT code, with a search for lower electronic states, 2 runs (84 to 85 atoms): 38 to 53 s each on 16 vCPUs (AMD EPYC).", "rev-vdW-DF2 force constants of an adsorbate by finite differences in our DFT code (85 atoms): 197 s on 16 vCPUs (Intel Xeon)."]}